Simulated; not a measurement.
{"formula": "RbTlMoBr6", "space_group": "P-31c", "property": "orbital make-up of the electronic states", "method": {"name": "r²SCAN+U+rVV10 (U = 2.7 eV on Mo), with Löwdin's projections of the states", "program": "our DFT code", "known_error": "In our tests on eleven compounds of Cr to Ni, VASP's U, which acts on other orbitals than our DFT code's, gave the d states 1 to 9 points more of the valence edge, in one made the lowest empty state another band's, and moved the d states' centre up by up to 0.4 eV and the anion's p down by up to 0.6 in the five where those were compared, while another choice of orbitals often changes a share by 10 to 60% of itself."}, "notes": ["Our DFT code projects the states on free atoms' orbitals, made orthogonal by Löwdin's method, and our own script averages over energy, so counts and shares are approximate.", "A shell's centre is the mean energy of the middle 80% of its filled states, over all its element's atoms, and its marks are the means around their 10% and 90% points. Its count includes its share of the bonds, so a formally empty shell has one too.", "Energies are from the valence-band top, and states are counted down to −17 eV. A shell may have gaps between its marks, so its centre is a mean and needn't be a level. Weight in a distant band can pull a mark far out, and the centre too.", "The U lowers the filled states of the shell that it acts on and raises the empty ones, so these figures depend on its size.", "The shares of the highest filled and the lowest empty state are means over any states that are degenerate with them. Those within 0.3 eV can differ, since a flatter band nearby can outweigh that state.", "The rest of the states lies in shells that aren't named, such as most elements' outer s, or in no orbital, as between the atoms. Most metals' empty p shells aren't projected on, so their neighbours' counts and shares take in part of that weight.", "These states are calculated without spin–orbit coupling, which would split Br 4p, Rb 4p and Tl 6p.", "The remaining notes are on the crystal's structure and ground state.", "r²SCAN+U+rVV10 can choose the wrong magnetic order, or give one to a crystal that really has none."], "caution": "The crystal's structure or ground state is in some doubt; see the notes after the results.", "values": {"filled_shells": {"Rb 4p": {"electrons_per_atom": 6.0, "centre_eV": -10.05, "lower_mark_eV": -10.1, "upper_mark_eV": -10.0}, "Tl 6s": {"electrons_per_atom": 1.6, "centre_eV": -4.38, "lower_mark_eV": -6.1, "upper_mark_eV": 0.0}, "Tl 6p": {"electrons_per_atom": 1.1, "centre_eV": null, "lower_mark_eV": null, "upper_mark_eV": -1.7}, "Mo 4d": {"electrons_per_atom": 4.6, "centre_eV": -3.07, "lower_mark_eV": null, "upper_mark_eV": -0.9}, "Br 4p": {"electrons_per_atom": 5.4, "centre_eV": -2.29, "lower_mark_eV": -3.9, "upper_mark_eV": -1.1}}, "shares_within_0.3_eV_of_the_valence_band_top_percent": {"Br 4p": 60, "Tl 6s": 34, "Mo 4d": 4, "the rest": 2}, "shares_within_0.3_eV_of_the_conduction_band_bottom_percent": {"Br 4p": 58, "Tl 6s": 32, "Mo 4d": 7, "the rest": 3}, "shares_of_the_highest_filled_state_percent": {"Br 4p": 61, "Tl 6s": 34, "Mo 4d": 4, "the rest": 2}, "shares_of_the_lowest_empty_state_percent": {"Br 4p": 53, "Tl 6s": 28, "Mo 4d": 7, "the rest": 12}, "other_spins_edge_below_the_valence_band_top_eV": 0.67, "other_spins_edge_above_the_conduction_band_bottom_eV": 2.78, "top_and_bottom_have_opposite_spins": true}, "structure": {"cell": {"a": 7.348, "c": 13.974}, "sites": [["Rb", "2b", 0, 0, 0], ["Tl", "2c", "1/3", "2/3", 0.25], ["Mo", "2d", "2/3", "1/3", 0.25], ["Br", "12i", 0.039, 0.3863, 0.6405]], "relaxed_in": "r²SCAN+U+rVV10 (U = 2.7 eV on Mo)", "starting_structure": "a calculated one from the Alexandria database"}, "ground_state": {"method": "r²SCAN+U+rVV10", "program": "our DFT code", "energy_above_hull_meV_per_atom": 68, "magnetic_order": "ferromagnetic", "kind_of_order_is_decided_in_this_method": false}, "notes_on_the_results": {"notes": ["Part of Tl 6p lies far down, among the s bands, which pull its lower mark down to −14.7 eV, and can pull its centre too, which comes out at −5.57 eV, so neither is given as a value.", "Part of Mo 4d lies far down, among the s bands, which pull its lower mark down to −5.7 eV, so that isn't given as a value.", "The highest energy at which Rb 4p holds most of the states is −9.99 eV, and the next band begins 4.30 eV above that.", "The remaining notes are on the crystal's structure and ground state.", "The magnetic order is undecided, since the lowest states are too close to rank with confidence.", "The gap depends on the order: in r²SCAN+U+rVV10 and on the same k-points, another state, with opposed spins and no net moment, has a gap that is 0.10 eV wider.", "The gap in r²SCAN+U+rVV10 may be too narrow, but a U on Mo or W can also open a gap in a crystal that is really a metal."]}, "run_times": {"this_property": ["Our DFT code, r²SCAN+U+rVV10 single point with density of states (18 atoms, 75 k-points, 324-point k-mesh for the density of states, spin-polarised): 72 s on 16 vCPUs (Intel Xeon)."]}}